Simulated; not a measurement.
{"formula": "Sr3Pd2Cu4", "space_group": "C2/m", "property": "relaxed structure and formation energy", "method": {"name": "r²SCAN", "program": "dft", "known_error": "On alloys and other crystals with few anions or none in our tests, it missed measured formation enthalpies by 0.05 eV per atom and volumes by 1.5% on average. Its competing phases and elements may have used any of our builds. Put on one zero, their energies agreed within 0.13 meV per atom in nine of ten, but about one magnetic run in fifty ended in another state."}, "notes": ["A learned potential took the relaxation's first steps, and DFT finished it. No distortion of lower symmetry was looked for, except any that an order of spins or orbitals brings, so the crystal may be unstable against one.", "The hull is built from a list of measured and predicted phases of these elements, in the same method. Most of those were relaxed by a learned potential and then loosely by DFT, which in a few left the potential's cell as it was.", "In our tests the cohesive energies of 22 transition metals missed by 0.4 eV per atom on average, and a compound carries its elements' errors in proportion.", "The states at the Fermi level are averaged over about 0.1 eV.", "A label such as Sr1 counts that element's sites, in the structure's order.", "The formation energy is relative to fcc Sr (ferromagnetic in r²SCAN, unlike the real metal; the moments lower that metal by about 8 meV per Sr atom), fcc Pd (ferromagnetic in r²SCAN, unlike the real metal; the moments lower that metal by about 10 meV per Pd atom) and fcc Cu.", "Our list of phases has no other structure of this formula, so none was compared."], "structure": {"cell": {"a": 11.266, "b": 4.272, "c": 8.558, "beta": 101.99}, "sites": [["Sr", "2a", 0, 0, 0], ["Sr", "4i", 0.3314, 0, 0.3363], ["Pd", "4i", 0.3896, 0, 0.7258], ["Cu", "4i", 0.0514, 0, 0.3911], ["Cu", "4i", 0.2755, 0, 0.9488]], "relaxed_in": "r²SCAN", "before_relaxation": {"source": "a calculated one from the Alexandria database", "space_group": "C2/m", "cell": {"a": 11.288, "b": 4.359, "c": 8.633, "beta": 103.16}, "sites": [["Sr", "2a", 0, 0, 0], ["Sr", "4i", 0.3309, 0, 0.3368], ["Pd", "4i", 0.3903, 0, 0.7258], ["Cu", "4i", 0.0515, 0, 0.3908], ["Cu", "4i", 0.2755, 0, 0.9487]]}}, "values": {"formation_energy_eV_per_atom": -0.258, "energy_above_hull_meV_per_atom": 46, "cohesive_energy_eV_per_atom": 3.5, "band_gap_eV": 0.0, "states_at_fermi_level_per_eV_per_atom": 0.37, "unenhanced_sommerfeld_coefficient_mJ_per_K2_per_mol_of_atoms": 0.87, "density_g_per_cm3": 6.02, "volume_Å3_per_atom": 22.38, "magnetic_order": "none", "dimensions_of_bonding": 3, "is_polar": false, "nearest_neighbours_Å": {"Cu–Cu": 2.39, "Pd–Cu": 2.51, "Sr–Cu": 3.22}, "neighbours": {"Sr1": "8 Cu (2 at 3.22, 4 at 3.27 and 2 at 3.28 Å) and 4 Pd at 3.23 Å", "Sr2": "8 Cu (4 at 3.23, 1 at 3.24 and 3 at 3.28 Å) and 4 Pd (2 at 3.24, 1 at 3.26 and 1 at 3.29 Å)", "Pd": "3 Cu at 2.51 Å and 6 Sr at 3.23 to 3.29 Å", "Cu1": "1 Cu at 2.39 Å, 2 Pd at 2.51 Å and 6 Sr (4 at 3.23 and 2 at 3.28 Å)", "Cu2": "2 Cu at 2.42 Å, 1 Pd at 2.51 Å and 6 Sr at 3.22 to 3.28 Å"}, "lowest_mixture_of_other_formulas": [{"formula": "SrCu13", "space_group": "Fm-3c", "share_of_atoms": 0.479, "formation_energy_eV_per_atom": -0.031, "structure_is_by_analogy": true}, {"formula": "Sr3Pd2", "space_group": "R-3", "share_of_atoms": 0.385, "formation_energy_eV_per_atom": -0.538, "structure_is_by_analogy": true}, {"formula": "SrPd", "space_group": "Cmcm", "share_of_atoms": 0.137, "formation_energy_eV_per_atom": -0.606, "structure_is_from": "the Materials Project"}], "energy_above_that_mixture_meV_per_atom": 46}, "notes_on_the_results": {"notes": ["No lower state came from starting with parallel spins."]}, "run_times": {"relaxation_and_ground_state": ["The learned potential PET-MAD, first guess at the structure, which DFT may not use (9 atoms): 12 s on 4 vCPUs (AMD EPYC).", "r²SCAN single point, 2 runs (9 atoms): 15 s (192 k-points, light settings) and 16 s (48 k-points, spin-polarised) on 4 vCPUs (AMD EPYC).", "r²SCAN single point, 3 runs (9 atoms): from 9 s (192 k-points, spin-polarised, light settings) to 15 s (480 k-points) on 16 vCPUs (AMD EPYC), summing to 35 s.", "r²SCAN relaxation (9 atoms, 200 k-points, 4 steps): 10 s on 16 vCPUs (AMD EPYC).", "r²SCAN single point with band energies (9 atoms, 240 k-points, bands at 347 k-points): 24 s on 16 vCPUs (AMD EPYC).", "Together these used 21 vCPU-minutes."]}}